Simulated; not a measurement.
{"formula": "LaPO4", "space_group": "P2_1/c", "property": "the elastic constants, and the bulk, shear and Young's moduli", "method": {"name": "small strains, starting from the crystal as relaxed in vdW-DF2", "program": "VASP 6.6.1", "run_in": "vdW-DF2", "as_run": ["VASP strained the relaxed crystal, in vdW-DF2."], "in_general": "The cell is strained slightly along each independent direction, its atoms are relaxed, and the elastic constants are read from the stresses, in the ground state's own method and magnetic order. The moduli are Hill's means for a dense polycrystal at 0 K. They say how a perfect crystal gives at first, and nothing of when it yields or breaks. Our DFT code, VASP or ABINIT gives the forces and stresses, and our own scripts fit the constants to them. Outside our DFT code they also relax the atoms, and they correct VASP's stress for its cutoff."}, "notes": ["VASP strained the relaxed crystal, in vdW-DF2."], "structure": {"cell": {"a": 6.673, "b": 7.224, "c": 8.462, "beta": 126.46}, "sites": [["La", "4e", 0.1843, 0.1588, 0.2827], ["P", "4e", 0.3081, 0.6619, 0.1967], ["O", "4e", 0.1197, 0.6706, 0.6195], ["O", "4e", 0.194, 0.5077, 0.2504], ["O", "4e", 0.3312, 0.6044, 0.0298], ["O", "4e", 0.4206, 0.2123, 0.128]], "relaxed_in": "vdW-DF2", "starting_structure": "a measured one from the Crystallography Open Database"}, "values": {"bulk_modulus_in_GPa": 103, "shear_modulus_in_GPa": 48, "Young's_modulus_in_GPa": 124}, "notes_on_the_results": {"notes": ["Elastic constants in GPa (atoms relaxed under strains of about 1%, x along a and y in the plane of a and b): C₁₁ = 217, C₁₂ = 65.1, C₁₃ = 62.6, C₂₂ = 185, C₂₃ = 64.4, C₃₃ = 163, C₄₄ = 43.8, C₅₅ = 39.1, C₆₆ = 42.3, C₁₅ = −2.4, C₂₅ = −14.1, C₃₅ = −13.5, C₄₆ = −10.5.", "A polycrystal, by Hill's mean: bulk modulus 103 GPa, shear modulus 47.8 GPa, Young's modulus 124 GPa, Poisson's ratio 0.30."]}, "run_times": {"this_calculation": ["The learned potential PET-OMat, finite-difference Hessian to precondition DFT's relaxation, 9 runs (24 atoms): 9 to 15 s each on 4 vCPUs, summing to 1.9 min.", "VASP, vdW-DF2 relaxation in a fixed cell for the elastic constants, 9 runs (24 atoms, 60 k-points): from 4.6 min (2 steps) to 16 min (4 steps) on 32 vCPUs, summing to 93 min.", "Together these used 50 vCPU-hours."]}}